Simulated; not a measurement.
{"formula": "Th2PON", "space_group": "P3m1", "property": "phonon spectrum", "method": {"name": "harmonic phonons by finite displacements in r²SCAN", "program": "The DFT code for the forces and phonopy 4.13 for the interpolation, with our own scripts for the force constants and sums", "known_error": "In our tests of r²SCAN on insulators without moments, the highest optical frequency at Γ, without any longitudinal shift, was typically 1.3% from the measured one (91 crystals) and the entropy at 298 K 1.2% (62), with nine in ten within about 6 and 4%, but one soft polar mode was 30% too low."}, "notes": ["The force constants are from frozen waves at 8 distinct wavevectors, on a superlattice that is at least 13 Å across.", "The LO–TO splitting is from Born charges and ε∞ found by perturbation theory with r²SCAN.", "The optical frequencies at Γ are without the shift of the longitudinal modes.", "The sums over the modes are given whether or not the crystal survives to each temperature, and leave out anharmonicity and thermal expansion.", "An instability between the calculated wavevectors could be missed, as could a weak one to a uniform strain.", "The Debye temperature is that of a Debye spectrum with the same mean frequency, and can lie far from the usual one, which rests on the sound waves.", "The dispersion's lines are in the reciprocal axes of the conventional cell, and run from Γ up to the wave that doubles the primitive cell. A point with * is interpolated, which is least sure for the lowest branches, and can make a real mode imaginary. At ζ = 0 the longitudinal modes have their shift for that direction.", "The vibrations are calculated without spin–orbit coupling, which can shift them with such heavy atoms.", "The remaining notes are on the crystal's structure and ground state.", "The gap in r²SCAN is typically 20 to 30% too narrow, by our tests."], "values": {"has_imaginary_modes": false, "highest_frequency_cm-1": 601, "optical_frequencies_at_gamma_cm-1": [92, 92, 176, 219, 219, 247, 307, 307, 396, 396, 407, 498], "highest_longitudinal_frequency_at_gamma_cm-1": 600, "frequencies_at_zone_boundary_cm-1": {"A": [59, 59, 75, 75, 99, 140, 221, 221, 311, 311, 342, 392, 392, 419, 601], "L": [85, 91, 105, 111, 153, 188, 231, 245, 254, 269, 337, 344, 405, 500, 526], "M": [87, 105, 106, 113, 160, 165, 230, 233, 259, 269, 337, 350, 404, 493, 533]}, "dispersion_cm-1": {"(ζ, 0, 0)": {"ζ = 0": [0, 0, 0, 92, 92, 176, 219, 247, 253, 307, 386, 396, 407, 479, 498], "ζ = 1/8*": [32, 36, 59, 94, 103, 172, 222, 247, 253, 304, 366, 396, 405, 487, 502], "ζ = 1/4": [60, 66, 99, 107, 126, 161, 226, 246, 254, 290, 340, 389, 399, 495, 514], "ζ = 3/8*": [79, 90, 103, 122, 150, 160, 230, 237, 257, 275, 330, 366, 404, 495, 527], "ζ = 1/2": [87, 105, 106, 113, 160, 165, 230, 233, 259, 269, 337, 350, 404, 493, 533]}, "(ζ, ζ, 0)": {"ζ = 0": [0, 0, 0, 92, 92, 176, 219, 247, 253, 307, 386, 396, 407, 479, 498], "ζ = 1/6*": [69, 75, 104, 117, 131, 158, 231, 246, 251, 292, 334, 373, 409, 502, 510], "ζ = 1/4": [90, 99, 108, 135, 146, 160, 240, 241, 245, 279, 325, 351, 420, 504, 517], "ζ = 1/3*": [101, 103, 108, 143, 152, 158, 240, 242, 243, 276, 327, 339, 427, 507, 517], "ζ = 1/2": [87, 105, 106, 113, 160, 165, 230, 233, 259, 269, 337, 350, 404, 493, 533]}, "(0, 0, ζ)": {"ζ = 0": [0, 0, 0, 92, 92, 177, 219, 219, 307, 307, 339, 396, 396, 422, 600], "ζ = 1/8*": [19, 19, 31, 91, 91, 173, 220, 220, 307, 307, 339, 396, 396, 421, 600], "ζ = 1/4*": [36, 36, 60, 87, 87, 163, 220, 220, 309, 309, 341, 394, 394, 420, 601], "ζ = 3/8*": [51, 51, 80, 80, 86, 149, 221, 221, 310, 310, 342, 392, 392, 419, 601], "ζ = 1/2": [59, 59, 75, 75, 99, 140, 221, 221, 311, 311, 342, 392, 392, 419, 601]}}, "density_of_states": {"bin_width_cm-1": 40, "percent_of_modes": [0, 5, 20, 10, 5, 10, 14, 3, 9, 5, 6, 1, 7, 5, 0, 0]}, "mean_frequency_cm-1": 254, "mean_frequency_by_element_cm-1": {"Th": 120, "P": 252, "O": 358, "N": 421}, "debye_temperature_of_the_mean_frequency_K": 487, "widest_gap_cm-1": 31, "branch_groups": [{"branches": 6, "range_cm-1": [0, 188], "kinetic_energy_percent": {"Th": 97}}, {"branches": 4, "range_cm-1": [219, 311], "kinetic_energy_percent": {"P": 66, "O": 20, "N": 11}}, {"branches": 5, "range_cm-1": [325, 601], "kinetic_energy_percent": {"N": 50, "O": 43}}], "zero_point_energy_meV_per_atom": 47.2, "vibrational_free_energy_meV_per_atom": {"50 K": 47, "100 K": 44, "200 K": 31, "298 K": 8, "600 K": -102, "1000 K": -305}, "vibrational_entropy_J_per_K_mol_atoms": {"50 K": 2.3, "100 K": 7.8, "200 K": 18.2, "298 K": 26.3, "600 K": 42.3, "1000 K": 54.7}, "isochoric_heat_capacity_J_per_K_mol_atoms": {"50 K": 4.9, "100 K": 11.3, "200 K": 18.6, "298 K": 21.5, "600 K": 24.0, "1000 K": 24.6}, "isochoric_specific_heat_at_298_K_J_per_g_K": 0.205, "mean_on_site_force_constant_N_per_m": {"Th": 232, "P": 122, "O": 128, "N": 155}, "rms_displacement_along_one_axis_at_298_K_Å": {"Th": 0.059, "P": 0.072, "O": 0.078, "N": 0.076}, "rms_displacement_along_one_axis_at_0_K_Å": {"Th": 0.026, "P": 0.048, "O": 0.057, "N": 0.056}, "rms_displacement_by_axis_at_298_K_Å": {"Th": {"c": 0.059, "perpendicular to c": 0.059}, "P": {"c": 0.069, "perpendicular to c": 0.074}, "O": {"c": 0.076, "perpendicular to c": 0.079}, "N": {"c": 0.072, "perpendicular to c": 0.077}}}, "structure": {"cell": {"a": 4.034, "c": 6.865}, "sites": [["Th", "1a", 0, 0, 0], ["Th", "1b", "1/3", "2/3", 0.4452], ["P", "1c", "2/3", "1/3", 0.714], ["O", "1a", 0, 0, 0.3533], ["N", "1b", "1/3", "2/3", 0.1027]], "relaxed_in": "r²SCAN", "starting_structure": "a calculated one from the Materials Project"}, "ground_state": {"method": "r²SCAN", "program": "dft", "energy_above_hull_meV_per_atom": 0, "magnetic_order": "none"}, "notes_on_the_results": {"notes": ["The zone's boundary is listed only where a wave doubles the cell. The softest mode there has 95% of its kinetic energy on Th, and moves the atoms mostly perpendicular to c. Th moves furthest."]}, "run_times": {"this_property": ["r²SCAN single point, 36 runs: from 12 s (5 atoms, 288 k-points) to 87 s (10 atoms, 144 k-points) on 4 vCPUs, summing to 21 min.", "r²SCAN single point, 36 runs (20 atoms, 72 k-points): 16 to 32 s each on 16 vCPUs, summing to 12 min.", "r²SCAN DFPT permittivity and Born charges with their ground state (5 atoms, 196 k-points, further k-points of its own for the field's response): 20 s on 4 vCPUs (AMD EPYC).", "phonopy, phonon spectrum and thermal properties from given force constants (5 atoms): 2 s on 4 vCPUs (AMD EPYC).", "phonopy, phonon density of states from given force constants (5 atoms): 2 s on 4 vCPUs (AMD EPYC).", "phonopy, phonon dispersion from given force constants (5 atoms): 2 s on 4 vCPUs (AMD EPYC).", "Together these used 4.6 vCPU-hours."]}}